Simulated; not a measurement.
{"material": "amorphous Si₂₉B₂₈Al₂₇Zr₁₆ oxynitride with 19% N", "family": "silicate glasses and oxynitrides", "design": {"base": "Al", "second": "Si", "second_percent": 29, "third": "Zr", "third_percent": 16, "fourth": "B", "fourth_percent": 28, "nitrogen": 19}, "nominal_atomic_percent": {"Al": 10.48, "B": 10.87, "N": 11.62, "O": 49.55, "Si": 11.26, "Zr": 6.21}, "method": "One cell of this glass, which learned potentials quenched from the melt and DFT then relaxed. One cell's values scatter about the glass's. Springs kept the hot anions from pairing. So fast a quench leaves more disorder than a real glass has, and the composition may really crystallise or unmix. VASP then calculated the cells in r²SCAN+rVV10 at one k-point, without spin. A cell counts as relaxed if no force is over 0.15 eV/Å. A learned potential proposes how the ions follow a strain or a field, and directions in which it slides are pinned. That can leave one cell's modulus a fifth too high. The moduli are Voigt's averages, an upper bound. Neighbours are counted within 1.32 times the cation's usual distance to its three nearest anions, and their means are over the cations. The mean bond length averages each kind of bond's median. The formation energy is from the elements' crystals and molecules, whose runs had their own cutoff and k-meshes, with no correction. The electrons' responses are plain r²SCAN's. The spectrum is of independent electrons on a finer mesh, with the empty bands raised by HSE06's shift. Tauc's line is fitted where α is 30,000 to 200,000 per cm, and no gap is given where it ends well below the cells' lowest transitions. The index is at 633 nm, from ε∞ in a finite field, with that spectrum's dispersion.", "check_against_measurements": {"summary": "Against measurements on dense films and bulk glasses of oxides and oxynitrides, this method's mean error, and its root-mean-square error in a change, were: density 1% low and 5% (45 cases); Young's modulus 18% low and 21% (29 cases); index 1% high and 3% (34 cases); dielectric constant κ 3% low and 37% (76 cases); Tauc gap 13% low and 23% (31 cases, and 1 with no value). Over amorphous materials of all sorts, they were 1% high and 2% for 50 bond lengths, and 1% high and 13% for 53 coordination numbers. No formation energy or thermal conductivity was compared.", "properties": {"density": {"bar": "met", "least_change_taken_as_resolved": "12%"}, "Young's modulus": {"bar": "missed, with an error in a change of 21% (23% among films), against a bar of 11% and 64% for predicting no change", "least_change_taken_as_resolved": "26%"}, "refractive index": {"bar": "missed, with an error in a change of 4.1% among films, against a bar of 3.5% and 19% for predicting no change", "least_change_taken_as_resolved": "7%"}, "dielectric constant κ": {"bar": "missed, with an error in a change of 37% (45% among films), against a bar of 15% and 90% for predicting no change", "least_change_taken_as_resolved": "45%"}, "Tauc gap": {"bar": "missed, with an error in a change of 23%, against a bar of 9% and 39% for predicting no change", "least_change_taken_as_resolved": "26%"}, "mean bond length": {"bar": "missed, with an error in a change of 2.7% among films, against a bar of 2% and 22% for predicting no change", "least_change_taken_as_resolved": "4%"}, "mean coordination number": {"bar": "missed, with an error in a change of 13% (15% among films), against a bar of 10% and 69% for predicting no change", "least_change_taken_as_resolved": "17%"}}}, "caution": "Some of these results are doubtful; see the notes after them.", "atoms_in_the_cell": {"Al": 10, "B": 11, "N": 11, "O": 49, "Si": 11, "Zr": 6}, "density_g_per_cm3": 2.877, "youngs_modulus_gpa": 90.075, "mean_coordination": 4.026, "mean_bond_length_angstrom": 1.75, "formation_energy_ev_per_atom": -2.604, "bulk_modulus_gpa": 66.762, "shear_modulus_gpa": 35.32, "failures": [], "structure_from_the_learned_potential": {"cubic_cell_side_angstrom": 10.821, "positions_angstrom": {"Al": [[5.048, 4.911, 7.225], [1.321, 2.719, 9.482], [2.95, 6.627, 4.459], [8.58, 0.217, 7.894], [4.089, 8.5, 2.926], [1.025, 7.592, 9.294], [1.031, 7.342, 2.004], [6.398, 7.574, 4.201], [8.724, 2.648, 10.6], [1.344, 4.468, 2.643]], "B": [[7.205, 6.294, 7.262], [0.905, 9.38, 0.737], [3.96, 7.089, 8.704], [0.086, 10.001, 3.301], [10.048, 4.645, 4.5], [6.849, 1.091, 1.256], [6.524, 0.866, 9.717], [1.066, 4.835, 8.533], [10.495, 0.998, 9.597], [8.532, 3.221, 7.893], [1.753, 10.705, 9.452]], "N": [[7.402, 1.354, 10.779], [2.983, 10.401, 8.917], [6.779, 0.144, 8.446], [1.029, 3.552, 7.867], [6.572, 5.717, 6.227], [0.673, 6.132, 8.131], [7.173, 1.737, 2.542], [0.727, 8.064, 0.31], [10.185, 7.639, 5.918], [8.611, 4.611, 4.379], [0.097, 4.883, 5.637]], "O": [[10.664, 6.902, 3.249], [5.784, 0.191, 1.409], [2.475, 7.748, 3.063], [4.854, 8.021, 8.305], [8.315, 1.917, 7.403], [9.829, 9.295, 3.736], [2.63, 2.006, 10.457], [5.779, 3.519, 7.918], [8.102, 7.335, 4.063], [0.569, 0.178, 4.114], [4.3, 2.825, 3.92], [3.865, 3.921, 0.864], [8.572, 4.235, 6.985], [1.616, 2.962, 1.897], [5.841, 0.587, 5.229], [5.945, 8.081, 2.433], [4.228, 5.738, 8.57], [4.061, 9.779, 6.463], [5.175, 1.09, 9.876], [2.828, 7.336, 9.466], [1.967, 6.867, 5.837], [10.683, 2.073, 5.832], [10.515, 2.149, 10.342], [6.72, 3.042, 5.399], [4.062, 1.448, 7.174], [8.624, 3.548, 9.167], [9.487, 0.203, 9.374], [6.451, 8.668, 10.564], [1.714, 5.753, 1.475], [4.848, 6.617, 0.513], [4.437, 10.01, 3.805], [8.516, 9.204, 7.646], [10.082, 10.496, 6.483], [0.891, 0.854, 8.902], [2.107, 2.97, 5.368], [0.72, 9.72, 2.105], [10.632, 4.028, 3.377], [6.303, 8.826, 5.455], [1.607, 4.563, 9.844], [4.595, 7.227, 4.245], [1.821, 0.247, 6.439], [4.102, 9.021, 1.102], [8.825, 3.671, 1.182], [4.012, 4.732, 5.868], [7.552, 6.906, 8.299], [1.49, 10.421, 10.817], [2.646, 4.951, 3.79], [3.656, 1.314, 1.797], [0.304, 8.807, 8.244]], "Si": [[3.353, 3.782, 4.774], [0.438, 0.556, 5.701], [5.475, 8.057, 0.869], [0.523, 6.386, 6.413], [7.588, 4.36, 5.701], [10.037, 8.896, 7.07], [3.214, 0.089, 7.288], [9.639, 7.734, 4.216], [5.154, 9.92, 5.306], [0.776, 3.395, 6.223], [2.944, 2.613, 1.12]], "Zr": [[8.653, 3.107, 2.949], [5.3, 1.225, 3.27], [3.209, 5.568, 0.028], [6.636, 8.805, 8.604], [3.922, 0.09, 0.1], [6.018, 1.844, 7.023]]}}, "structure_relaxed_by_dft": {"cubic_cell_side_angstrom": 10.801, "positions_angstrom": {"Al": [[5.035, 4.908, 7.209], [1.31, 2.714, 9.479], [2.95, 6.597, 4.453], [8.58, 0.219, 7.873], [4.08, 8.464, 2.914], [1.023, 7.581, 9.288], [1.028, 7.31, 1.997], [6.382, 7.555, 4.193], [8.714, 2.667, 10.612], [1.317, 4.449, 2.631]], "B": [[7.207, 6.276, 7.263], [0.903, 9.359, 0.736], [3.936, 7.069, 8.679], [0.082, 9.99, 3.291], [10.036, 4.658, 4.496], [6.845, 1.08, 1.235], [6.519, 0.876, 9.687], [1.055, 4.826, 8.519], [10.472, 0.992, 9.595], [8.525, 3.235, 7.896], [1.749, 10.682, 9.427]], "N": [[7.398, 1.364, 10.747], [2.98, 10.386, 8.886], [6.772, 0.157, 8.411], [0.996, 3.539, 7.863], [6.551, 5.715, 6.225], [0.67, 6.127, 8.125], [7.151, 1.721, 2.528], [0.719, 8.046, 0.313], [10.174, 7.636, 5.902], [8.606, 4.662, 4.384], [0.106, 4.888, 5.631]], "O": [[10.646, 6.885, 3.25], [5.781, 0.171, 1.392], [2.469, 7.714, 3.055], [4.838, 7.987, 8.26], [8.322, 1.928, 7.401], [9.795, 9.289, 3.72], [2.63, 1.999, 10.438], [5.793, 3.519, 7.886], [8.08, 7.327, 4.05], [0.558, 0.189, 4.107], [4.297, 2.821, 3.903], [3.872, 3.899, 0.89], [8.554, 4.253, 6.985], [1.606, 2.939, 1.901], [5.845, 0.574, 5.219], [5.937, 8.053, 2.423], [4.201, 5.712, 8.552], [4.038, 9.763, 6.444], [5.169, 1.104, 9.853], [2.817, 7.326, 9.455], [1.983, 6.867, 5.838], [10.645, 2.084, 5.806], [10.494, 2.146, 10.349], [6.752, 3.038, 5.35], [4.062, 1.461, 7.139], [8.618, 3.558, 9.172], [9.471, 0.19, 9.368], [6.422, 8.681, 10.519], [1.701, 5.726, 1.464], [4.862, 6.592, 0.488], [4.434, 9.97, 3.796], [8.5, 9.184, 7.63], [10.055, 10.492, 6.475], [0.89, 0.869, 8.893], [2.106, 2.951, 5.379], [0.717, 9.721, 2.101], [10.609, 3.991, 3.394], [6.286, 8.793, 5.464], [1.617, 4.548, 9.828], [4.594, 7.19, 4.233], [1.809, 0.256, 6.423], [4.086, 8.982, 1.099], [8.805, 3.668, 1.226], [4.005, 4.727, 5.847], [7.541, 6.897, 8.298], [1.493, 10.398, 10.792], [2.621, 4.93, 3.783], [3.644, 1.288, 1.797], [0.312, 8.797, 8.231]], "Si": [[3.34, 3.767, 4.762], [0.429, 0.572, 5.687], [5.472, 8.039, 0.855], [0.537, 6.386, 6.409], [7.58, 4.381, 5.688], [10.02, 8.883, 7.06], [3.204, 0.105, 7.268], [9.618, 7.724, 4.208], [5.143, 9.895, 5.299], [0.766, 3.397, 6.212], [2.938, 2.592, 1.128]], "Zr": [[8.596, 3.103, 2.995], [5.285, 1.206, 3.255], [3.216, 5.537, 0.029], [6.607, 8.804, 8.557], [3.931, 0.08, 0.093], [6.025, 1.84, 6.991]]}}, "notes_on_the_results": {"known_limit": "Over the 6 cells of amorphous Si₂₉B₂₈Al₂₇Zr₁₆ oxynitride with 19% N, 9 of the 66 B atoms have only two neighbours. The learned potential's fast quench often leaves such atoms, so boron's coordination here, and the properties that depend on it, needn't be a real glass's."}, "run_times": ["melt and quench on the learned potential PET-MAD-S 1.6 (with VASP's single points, to correct its pressure), 6 runs (98 to 103 atoms): 3,826 to 7,355 s each on 4 vCPUs (AMD EPYC, Intel Xeon).", "r²SCAN+rVV10 relaxation in VASP, 6 runs (98 to 103 atoms): 245 to 731 s each on 16 vCPUs (AMD EPYC, Intel Xeon).", "r²SCAN response to a field in VASP, 4 runs (98 to 103 atoms): 856 to 1,179 s each on 16 vCPUs (AMD EPYC, Intel Xeon).", "r²SCAN+rVV10 force constants in VASP, 4 runs (98 to 103 atoms): 455 to 795 s each on 16 vCPUs (AMD EPYC, Intel Xeon).", "r²SCAN+rVV10 elastic constants in VASP, 6 runs (98 to 103 atoms): 543 to 947 s each on 16 vCPUs (AMD EPYC, Intel Xeon).", "HSE06 levels in VASP, 4 runs (98 to 103 atoms): 120 to 177 s each on 16 vCPUs (AMD EPYC, Intel Xeon).", "r²SCAN optical spectrum in VASP, 4 runs (98 to 103 atoms): 461 to 578 s each on 16 vCPUs (AMD EPYC, Intel Xeon)."]}